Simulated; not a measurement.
{"formula": "Gd5V2O12", "space_group": "C2", "property": "spontaneous polarisation and its reversal", "method": {"name": "r²SCAN+U (U = 1 eV on V), with a search for a non-polar structure from which the Berry phase could be followed, at 0 K", "program": "The DFT code, with our own scripts for that search", "known_error": "The error of these figures isn't known, since our tests against measurement counted no such run."}, "notes": ["Of six far references that were found, DFT was given only the one that a learned potential, PET-OMat, chose after relaxing each itself. No value here is the potential's.", "The search can miss a real ferroelectric, as in our tests it did NaNO₂, which reverses by turning its groups.", "The remaining notes are on the crystal's structure and ground state.", "In our tests on oxides, the gap in r²SCAN with a U missed measured ones by 0.5 eV on average, and was about as often too wide as too narrow.", "r²SCAN+U can choose the wrong magnetic order, or give one to a crystal that really has none."], "caution": "Some of these results are doubtful; see the notes after them.", "structure": {"cell": {"a": 12.257, "b": 5.861, "c": 7.372, "beta": 107.47}, "sites": [["Gd", "2a", 0, 0, 0], ["Gd", "4c", 0.1906, 0.5014, 0.3321], ["Gd", "4c", 0.1925, 0.5026, 0.8575], ["V", "2b", 0, 0.2664, 0.5], ["V", "2b", 0, 0.793, 0.5], ["O", "4c", 0.0003, 0.5059, 0.3245], ["O", "4c", 0.0011, 0.9885, 0.6803], ["O", "4c", 0.1535, 0.251, 0.0773], ["O", "4c", 0.1544, 0.7509, 0.078], ["O", "4c", 0.1563, 0.7408, 0.577], ["O", "4c", 0.1563, 0.2549, 0.5768]], "relaxed_in": "r²SCAN+U (U = 1 eV on V)", "starting_structure": "a guess, made by putting other elements into another crystal's structure, and relaxing or resizing it with learned potentials"}, "values": {"spontaneous_polarisation_μC_per_cm2": null, "switching_barrier_upper_bound_meV_per_atom": null, "polar_well_depth_upper_bound_meV_per_atom": null, "ideal_switching_field_upper_bound_MV_per_cm": null}, "ground_state": {"method": "r²SCAN+U", "program": "dft", "energy_above_hull_meV_per_atom": 8, "magnetic_order": "ferrimagnetic", "kind_of_order_is_decided_in_this_method": false}, "notes_on_the_results": {"notes": ["This run failed a check, so its figures are only in these notes, as calculated, and aren't given as values. The non-polar structure that was found is so distant that, without a firm path to it, it says little of the polar well.", "No polarisation or barrier is given. The reference is a non-polar structure halfway to the reversed crystal, but its moments aren't the crystal's. Each atom is taken straight to a nearby place of its kind in the reversed copy, so routes on which a group turns far, and most on which layers slide, aren't tried.", "Relaxed with its symmetry held, the reference has space group C2/m, and came out 152 meV per atom above the crystal.", "With its own axes and origin, it has a = 11.686 Å, b = 5.74 Å, c = 7.985 Å and beta = 108.14°, with Gd at 2a (0, 0, 0), Gd at 4i (0.2954, 0, 0.6697), Gd at 4i (0.3162, 0, 0.1199), V at 2c (0, 0, 0.5), V at 2d (0, 0.5, 0.5), O at 4i (0.0254, 0, 0.7303), O at 4i (0.4951, 0, 0.7228), O at 8j (0.1275, 0.2679, 0.5492) and O at 8j (0.1659, 0.2555, 0.0979).", "The search found only far references, which take a large shear, or a shift of over 1.2 Å for some atom or 0.56 Å as a root mean square. A real crystal may well not switch by so long a route.", "With a U this crystal's electrons have several states, which weren't searched again in the reference. That could therefore lie lower, so its energy, the well's depth and the field aren't given as values. Where a reference slides back into the crystal, it is relaxed again from a symmetric filling of the orbitals, which can leave it tens of meV per atom too high.", "The remaining notes are on the crystal's structure and ground state.", "The magnetic order is undecided, since the lowest states are too close to rank with confidence."]}, "run_times": {"this_property": ["The learned potential PET-OMat, screening of polarisation-switching paths (19 atoms, 6 paths): 39 s on 4 vCPUs (AMD EPYC).", "r²SCAN+U relaxation, 2 runs (19 atoms, spin-polarised): 13 s (72 k-points, 2 steps) and 30 s (36 k-points, 11 steps) on 16 vCPUs (AMD EPYC).", "r²SCAN+U single point (19 atoms, 192 k-points, spin-polarised): 19 s on 16 vCPUs (AMD EPYC).", "r²SCAN+U single point with band energies, 3 runs (19 atoms, 192 k-points, spin-polarised): from 22 s (bands at 17 k-points) to 30 s (bands at 158 k-points) on 16 vCPUs (AMD EPYC), summing to 80 s.", "Together these used 40 vCPU-minutes."]}}